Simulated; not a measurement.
{"formula": "CuGaSe2", "space_group": "I-42d", "property": "sound speeds, the Debye temperature, and rough estimates of the thermal conductivity", "method": {"name": "Christoffel's equation for sound, starting from the crystal as relaxed in vdW-DF-cx", "program": "VASP 6.6.1", "run_in": "vdW-DF-cx", "by_quantity": ["Debye temperature, longitudinal speed of sound, transverse speed of sound: vdW-DF-cx, from the elastic constants"], "in_general": "The elastic constants, from strained cells in the ground state's own method, give the speeds and the Debye temperature. Cahill's model gives the conductivity of a glass, and Slack's formula a rough one for the crystal, with no scattering calculated and the anharmonicity guessed from Poisson's ratio. In our test on 51 measured crystals, with r²SCAN's elastic constants, Slack's was typically off by a factor of 2.6, either way. The ground state's own program gives the stresses. Our own scripts fit the elastic constants to them, and apply the published formulas."}, "values": {"longitudinal_sound_speed_of_a_polycrystal_in_km/s": 4.36, "shear_sound_speed_of_a_polycrystal_in_km/s": 2.26, "Debye_mean_of_the_sound_speeds_in_km/s": 2.5, "highest_sound_speed_in_any_direction_in_km/s": 4.65, "lowest_sound_speed_in_any_direction_in_km/s": 1.77, "acoustic_impedance_of_a_polycrystal_in_MRayl": 24.2, "Debye_temperature_from_the_elastic_constants_in_K": 266, "least_lattice_thermal_conductivity_at_300_K_by_Cahill's_model_in_W/(m_K)": 0.6, "lattice_thermal_conductivity_at_300_K_by_Slack's_formula_in_W/(m_K)": null}, "structure": {"cell": {"a": 5.604, "c": 11.123}, "sites": [["Cu", "4a", 0, 0, 0], ["Ga", "4b", 0, 0, 0.5], ["Se", "8d", 0.2427, 0.25, 0.125]], "relaxed_in": "vdW-DF-cx", "starting_structure": "a measured one from the Crystallography Open Database"}, "notes_on_the_results": {"notes": ["Sound, from the elastic constants by VASP's vdW-DF-cx: in a polycrystal 4.36 km/s lengthwise and 2.26 in shear, from a bulk modulus of 67.8 GPa, a shear modulus of 28.2 GPa and a density of 5.54 g/cm³. Its acoustic impedance is 24.2 MRayl.", "The three waves' speeds in km/s are 4.06, 2.67 and 2.65 along a; 4.05, 2.65 and 2.65 along c. Over all directions they range from 1.77 to 4.65.", "Debye temperature: 266 K, from a mean speed of 2.50 km/s, which is over the single crystal's directions and weights the slowest waves most.", "Cahill's model gives 0.60 W/(m K) at 300 K for the conductivity that its lattice would have as a glass, which is roughly the least that it could have.", "In vdW-DF-cx it is a metal, whose electrons carry and scatter heat, so Slack's estimate is left out."]}, "run_times": {"this_calculation": ["The learned potential PET-OMat, finite-difference Hessian to precondition DFT's relaxation, 4 runs (8 atoms): 7 to 11 s each on 4 vCPUs, summing to 36 s.", "VASP, vdW-DF-cx relaxation in a fixed cell for the elastic constants, 4 runs (8 atoms, 12×12×12 k-mesh, 3 steps): 8.5 to 34 min each on 16 vCPUs (AMD EPYC), summing to 72 min.", "Together these used 19 vCPU-hours."]}}